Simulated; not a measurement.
{"formula": "NiPdPtCu", "space_group": "P4mm", "property": "optical response and colour of a metal", "method": {"name": "r²SCAN", "program": "dft", "known_error": "In our tests on 21 metals, its reflectance near 633 nm missed the measured one by 4 percentage points in the median, but by 19 to 28 in copper, TiN and AuAl₂, and in an earlier test by 38 in VN."}, "notes": ["The spectrum is that of independent particles, without local fields or spin–orbit coupling. The free electrons' damping isn't calculated, but taken as 0.1 eV. The transitions between bands are smeared by 0.1 eV, and their lifetimes, which would smooth peaks and dips, are left out.", "A reflectance is a flat surface's at normal incidence, and the colour is that of its mirror reflection in daylight. They and ε are means over polarisations. The film is free-standing and has that mean ε, and the sunlight is AM1.5G. The sphere is far smaller than the wavelength, and a value for a range is a mean over photon energy.", "r²SCAN puts the filled d bands of Cu too high, so any transitions from them begin too low, in a true metal by some tenths of an eV. These are the figures of the magnetic order that is given, and can change much with that order. The plasma energy and colour can be far off if the moments are false.", "The lowest plasmon is taken as the first energy at which ε₁ rises through zero with an ε₂ under 2, or under 5 if that zero is sharp.", "The remaining notes are on the crystal's structure and ground state.", "r²SCAN can give a metal moments that are too large, or that the real one lacks, and can choose the wrong order."], "structure": {"cell": {"a": 2.746, "c": 7.009}, "sites": [["Ni", "1a", 0, 0, 0], ["Pd", "1b", 0.5, 0.5, 0.2461], ["Pt", "1b", 0.5, 0.5, 0.756], ["Cu", "1a", 0, 0, 0.5001]], "relaxed_in": "r²SCAN", "starting_structure": "a calculated one from the Alexandria database"}, "values": {"unscreened_plasma_energy_of_free_electrons_eV": 6.11, "least_unscreened_plasma_energy_over_polarisations_eV": 5.78, "polarisation_of_plasmon_and_onset": "none, as they are those of the mean ε", "lowest_plasmon_eV": null, "interband_onset_eV": null, "reflectance_percent": {"450 nm": 60, "550 nm": 65, "633 nm": 69, "650 nm": 70}, "permittivity_at_633_nm": {"ε1": -14, "ε2": 19}, "interband_ε2": {"0.5 eV": 92, "0.75 eV": 67, "1 eV": 44, "1.25 eV": 34, "1.5 eV": 29, "2 eV": 18, "3 eV": 12, "5 eV": 5.2}, "plasmonic_quality_−ε1/ε2_at_633_nm": 0.71, "colour_CIELAB": {"L*": 85, "a*": 0, "b*": 4, "C*": 4}, "sunlight_absorbed_by_an_opaque_piece_percent": 29, "daylight_through_a_10_nm_film_percent": 22, "width_of_hyperbolic_range_eV": 0.0, "absorption_of_a_small_sphere_in_water_um2_per_um3": {"400 to 700 nm": 16, "700 to 1350 nm": 3.3}, "mean_interband_ε2_from_800_to_2500_nm": 50}, "ground_state": {"method": "r²SCAN", "program": "dft", "energy_above_hull_meV_per_atom": 30, "magnetic_order": "ferromagnetic"}, "notes_on_the_results": {"notes": ["The free electrons' plasma energy is 6.11 eV (6.3 across c and 5.8 along c). The mean ε₁ first rises through zero at 7.59 eV, but with an ε₂ of 3.1 that is too damped to count as a plasmon. With such a loss a zero counts only if its width is under a fifth of its energy, and this one's width is more than that energy. The mean ε has no plasmon up to 24 eV.", "The mean ε₂ of the transitions between bands is already over 1 at 0.3 eV, the lowest energy that is looked at, so no onset is given.", "The absorption of a small sphere of it in water has no strong, clear peak between 0.5 and 5 eV, but rises to 92 μm² per μm³ by 5 eV. The sphere's plasmon needs ε₁ near −3.5 and a small ε₂.", "From 7.18 eV to 7.78 eV, ε₁ is negative for one polarisation and positive for another. But to count as hyperbolic it has to be larger in size than ε₂ in both, and no such range is 0.05 eV wide. Within that stretch it comes nearest at 7.47 eV, where ε is −0.19 + 3.2i across c and 0.18 + 3.1i along c."]}, "run_times": {"this_property": ["r²SCAN single point with independent-particle optics (4 atoms, 3,888 k-points, 72 bands, k·p interpolation between the k-points, spin-polarised): 5.0 min on 4 vCPUs (AMD EPYC)."]}}